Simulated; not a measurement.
{"material": "amorphous SiO₂/largely crystalline HfO₂ with an oxide layer of 75% B and 25% Lu", "family": "dipole layers between amorphous silica and largely crystalline hafnia", "design": {"dopant": "Lu", "codopant": "B", "share": 75}, "added_cations_1e14_per_cm2": {"B": 5.44, "Lu": 1.81}, "method": "Learned potentials made this structure. NEP89 quenched the two films, and PET-MAD relaxed them, and then, with every mass set to 25 u, melted the middle of the stack at 5000 K, held it at 3200 K for 4.5 ps, cooled it to 1400 K in 9 ps and then to 100 K, and relaxed it. r²SCAN at 500 eV (PAW, Γ point, dipole correction) then relaxed it for up to 12 steps, towards 0.12 eV/Å. Atoms tagged 0 stayed where the potentials put them, and those tagged 2 moved as one body. The undoped stacks' and crystalline oxides' values were calculated beforehand in the DFT code, with the same PAW files. A threshold shift is the vacuum step of a blank, which is the same stack with a layer of HfO₂, less this stack's.", "check_against_measurements": "This method missed its check: for six elements, differences between mean shifts were 0.32 V off, where 0.25 was allowed and predicting no change gives 0.44. That supports a large change's direction, and not its size. The other quantities are unchecked. No measured shift was compared for B. No measured shift was compared for Lu.", "limits": "There is no silicon channel, gate metal or fixed charge, and the layer was put at the interface by hand. The potentials have no explicit long-range electrostatics. PET-MAD's energies favour large dipoles more than r²SCAN's do, so it probably exaggerates differences between layers. The slab's free faces can set its gap. The melt's height is fixed by an assumed volume for each oxide, which the added thickness mostly repeats.", "note": "This is one small glass. Its step scatters from glass to glass by 0.6 to 1.2 V, depending on the layer, so only the mean of many is a prediction. A state's shares are as the DFT code divides it among the atoms, and another division would give other shares.", "zero_of_the_shifts": "The blank only adds HfO₂ to HfO₂, which should shift nothing, yet its vacuum step lies 0.26 ± 0.05 V from that of the stack with no layer, for an unknown cause. So the zero of these shifts is unsure by about that much, and those from the blank were mostly more negative than the measured ones. This layer's mean shift is negative from the blank and positive from the stack with no layer, so the calculation doesn't show which way it moves a threshold.", "threshold_shift_of_all_cells_V": {"mean": -0.133, "standard_error": 0.079, "cells": 128, "mean_from_the_stack_with_no_layer": 0.132}, "r2SCAN": {"vacuum_step_hafnia_less_silica_eV": -0.041, "slab_gap_eV": 3.934, "highest_filled_state_shares": {"O": 0.95, "Si": 0.0, "Hf": 0.05, "B": 0.0, "Lu": 0.0}, "lowest_empty_state_shares": {"O": 0.46, "Si": 0.02, "Hf": 0.41, "B": 0.03, "Lu": 0.08}, "threshold_shift_V": -0.707, "largest_force_left_eV_per_angstrom": 0.118, "dopants": {"B": {"effective_coordination_number": 2.89, "oxygen_bond_angstrom": 1.373, "share_of_its_oxygens_on_Si": 0.0, "share_of_its_oxygens_on_Hf": 0.88}, "Lu": {"effective_coordination_number": 5.09, "oxygen_bond_angstrom": 2.19, "share_of_its_oxygens_on_Si": 0.09, "share_of_its_oxygens_on_Hf": 0.73}}, "Si_O_Si_bridges": 48, "oxygens_on_one_Si": 0, "O_O_bonds": 0}, "structure_from_the_learned_potentials": {"cell_angstrom": [10.5, 10.5, 29.0], "elements": "O Si Si O Si Si O O O O O O O O Si Si O Si O O Si O Si O O O O O O O O O Si Si Si Si O Si O O O O O O O O O Si Si Si O O Si O Si Si Si O O Si O Si O O O O O O O O Si O O O O Hf O Hf Hf O O Hf O O Hf O O O O O O O O O Hf O O O O Hf Hf O Hf Hf Hf O O Hf O Hf O O Hf Hf Hf O Hf O Hf Hf O Hf O O O O O O O O O O O O Hf O O Hf O O Hf Hf O O O B O Lu O B B O O O O O O Lu B O B B O O", "tags": "00111101010010011110101010000111100000111001111110000100010111100000100121211221211121122222111212121221122221222221121211111112212111122221121211111111111111111111", "positions_angstrom": [[3.792, 8.636, 7.808], [7.759, 6.128, 6.075], [9.78, 1.091, 9.54], [5.442, 9.464, 12.423], [0.033, 8.691, 9.065], [2.082, 9.477, 11.183], [2.529, 9.743, 5.879], [4.048, 5.318, 10.017], [0.84, 8.974, 7.682], [9.659, 7.34, 9.148], [9.82, 1.981, 8.21], [0.315, 0.647, 6.19], [1.061, 8.615, 10.303], [5.934, 2.507, 5.784], [5.158, 8.145, 8.549], [5.796, 0.505, 11.986], [8.081, 3.427, 11.978], [3.185, 1.158, 9.233], [4.552, 1.501, 12.302], [5.305, 6.587, 8.167], [0.804, 1.362, 12.085], [7.894, 6.068, 7.686], [4.818, 5.29, 11.445], [7.062, 10.428, 5.739], [6.506, 3.046, 9.834], [6.581, 5.103, 5.627], [7.075, 1.338, 7.936], [5.059, 8.904, 5.501], [7.426, 7.683, 5.666], [5.1, 8.25, 10.15], [3.06, 8.452, 11.932], [6.081, 0.511, 10.393], [7.443, 4.116, 10.648], [0.003, 4.905, 6.214], [1.467, 10.311, 6.963], [2.9, 5.617, 6.008], [6.392, 8.9, 7.806], [5.436, 4.038, 6.092], [4.066, 4.077, 12.218], [4.79, 6.719, 12.332], [8.544, 1.422, 10.51], [0.161, 3.307, 6.06], [8.515, 2.015, 5.888], [6.396, 5.21, 11.178], [1.308, 10.341, 12.316], [0.575, 1.469, 10.463], [3.157, 2.473, 10.222], [8.417, 1.855, 12.069], [6.097, 1.6, 9.182], [7.073, 1.446, 6.318], [10.377, 5.223, 7.812], [4.625, 1.343, 8.516], [3.629, 8.592, 6.172], [8.638, 4.871, 9.84], [6.535, 8.962, 6.167], [9.963, 1.967, 6.59], [4.356, 5.309, 8.432], [1.993, 2.375, 12.537], [9.2, 5.596, 5.492], [3.452, 2.611, 11.831], [3.049, 10.395, 10.253], [4.635, 8.256, 11.691], [9.618, 10.014, 9.245], [1.372, 5.433, 5.54], [4.016, 4.548, 5.421], [2.956, 5.472, 7.633], [5.168, 4.098, 7.707], [2.117, 0.875, 8.037], [9.854, 1.6, 12.807], [3.246, 7.139, 5.6], [9.157, 5.873, 8.665], [7.185, 1.004, 12.722], [4.256, 7.392, 23.579], [9.039, 9.532, 17.566], [0.759, 10.206, 23.534], [6.18, 10.07, 19.376], [0.507, 3.467, 19.878], [0.758, 3.586, 22.044], [4.259, 8.838, 22.057], [8.303, 6.298, 18.773], [6.01, 5.001, 21.563], [2.402, 6.217, 19.614], [7.815, 8.902, 19.821], [8.574, 2.577, 15.795], [4.257, 3.585, 22.047], [4.18, 8.427, 15.394], [4.305, 9.326, 19.902], [6.01, 10.251, 21.573], [0.757, 4.951, 23.519], [7.756, 10.205, 23.534], [7.76, 4.952, 23.52], [2.508, 5.0, 21.564], [7.754, 3.773, 20.006], [6.1, 3.813, 17.323], [2.462, 9.947, 19.254], [7.755, 2.148, 23.575], [2.256, 4.646, 18.316], [7.755, 7.392, 23.578], [3.468, 0.109, 17.344], [6.007, 6.247, 23.149], [2.513, 7.506, 16.284], [4.256, 2.146, 23.578], [0.758, 8.839, 22.06], [1.521, 2.642, 18.387], [7.068, 2.57, 18.652], [2.509, 2.471, 21.762], [9.508, 7.725, 21.768], [7.758, 8.838, 22.058], [9.507, 10.251, 21.578], [7.85, 7.767, 17.699], [6.007, 7.724, 21.766], [2.507, 10.252, 21.575], [9.507, 6.246, 23.15], [9.506, 1.004, 23.158], [2.507, 6.247, 23.149], [2.987, 1.482, 19.475], [9.496, 4.921, 19.502], [0.758, 2.148, 23.574], [9.611, 10.197, 19.427], [6.007, 1.0, 23.156], [0.465, 6.232, 19.516], [7.464, 4.574, 15.941], [9.433, 5.067, 15.734], [3.268, 2.575, 17.115], [0.723, 0.719, 18.698], [2.444, 7.97, 18.216], [0.307, 2.646, 16.772], [9.507, 2.472, 21.764], [4.262, 10.204, 23.531], [9.576, 7.373, 16.162], [4.259, 4.951, 23.52], [6.041, 8.785, 17.775], [0.761, 9.047, 19.988], [8.029, 0.987, 19.452], [4.199, 4.665, 17.652], [9.508, 5.0, 21.562], [6.006, 2.472, 21.763], [7.756, 3.587, 22.045], [2.508, 7.726, 21.767], [4.271, 3.463, 19.781], [5.221, 9.953, 16.202], [2.508, 1.002, 23.157], [5.365, 1.481, 19.294], [0.758, 7.392, 23.578], [8.877, 3.594, 17.837], [4.183, 2.14, 19.535], [6.358, 4.77, 14.436], [5.583, 6.691, 14.688], [6.949, 9.722, 15.066], [10.165, 8.464, 15.474], [9.528, 3.03, 16.72], [4.297, 6.062, 18.964], [0.966, 8.718, 15.508], [3.888, 5.913, 16.108], [9.188, 9.218, 14.753], [4.428, 1.17, 15.531], [6.669, 0.744, 17.265], [8.394, 0.459, 16.084], [10.254, 6.103, 15.948], [7.389, 7.693, 13.906], [7.819, 8.771, 14.478], [3.669, 1.354, 16.638], [1.091, 6.104, 15.965], [6.917, 6.498, 16.401]]}, "structure_after_r2SCAN": {"cell_angstrom": [10.5, 10.5, 29.0], "elements": "O Si Si O Si Si O O O O O O O O Si Si O Si O O Si O Si O O O O O O O O O Si Si Si Si O Si O O O O O O O O O Si Si Si O O Si O Si Si Si O O Si O Si O O O O O O O O Si O O O O Hf O Hf Hf O O Hf O O Hf O O O O O O O O O Hf O O O O Hf Hf O Hf Hf Hf O O Hf O Hf O O Hf Hf Hf O Hf O Hf Hf O Hf O O O O O O O O O O O O Hf O O Hf O O Hf Hf O O O B O Lu O B B O O O O O O Lu B O B B O O", "tags": "00111101010010011110101010000111100000111001111110000100010111100000100121211221211121122222111212121221122221222221121211111112212111122221121211111111111111111111", "positions_angstrom": [[3.792, 8.636, 7.808], [7.759, 6.128, 6.075], [9.794, 1.097, 9.548], [5.464, 9.455, 12.405], [0.042, 8.689, 9.071], [2.091, 9.466, 11.183], [2.529, 9.743, 5.879], [4.034, 5.307, 10.006], [0.84, 8.974, 7.682], [9.656, 7.345, 9.137], [9.82, 1.981, 8.21], [0.315, 0.647, 6.19], [1.081, 8.593, 10.295], [5.934, 2.507, 5.784], [5.158, 8.145, 8.549], [5.818, 0.492, 11.971], [8.087, 3.429, 11.97], [3.185, 1.153, 9.237], [4.574, 1.488, 12.27], [5.305, 6.587, 8.167], [0.819, 1.361, 12.079], [7.894, 6.068, 7.686], [4.819, 5.273, 11.422], [7.062, 10.428, 5.739], [6.503, 3.04, 9.835], [6.581, 5.103, 5.627], [7.075, 1.338, 7.936], [5.059, 8.904, 5.501], [7.426, 7.683, 5.666], [5.098, 8.245, 10.146], [3.075, 8.449, 11.93], [6.104, 0.493, 10.377], [7.448, 4.113, 10.642], [0.003, 4.905, 6.214], [1.467, 10.311, 6.963], [2.9, 5.617, 6.008], [6.392, 8.9, 7.806], [5.436, 4.038, 6.092], [4.079, 4.063, 12.2], [4.778, 6.693, 12.299], [8.557, 1.434, 10.506], [0.161, 3.307, 6.06], [8.515, 2.015, 5.888], [6.394, 5.216, 11.136], [1.306, 10.333, 12.299], [0.594, 1.474, 10.455], [3.162, 2.468, 10.218], [8.431, 1.859, 12.069], [6.098, 1.595, 9.185], [7.073, 1.446, 6.318], [10.377, 5.223, 7.812], [4.625, 1.343, 8.516], [3.629, 8.592, 6.172], [8.642, 4.864, 9.83], [6.535, 8.962, 6.167], [9.963, 1.967, 6.59], [4.356, 5.309, 8.432], [2.015, 2.359, 12.535], [9.2, 5.596, 5.492], [3.468, 2.597, 11.827], [3.052, 10.384, 10.243], [4.648, 8.243, 11.695], [9.638, 10.018, 9.253], [1.372, 5.433, 5.54], [4.016, 4.548, 5.421], [2.956, 5.472, 7.633], [5.168, 4.098, 7.707], [2.117, 0.875, 8.037], [9.871, 1.603, 12.792], [3.246, 7.139, 5.6], [9.157, 5.873, 8.665], [7.203, 0.993, 12.707], [4.223, 7.097, 23.448], [9.024, 9.271, 17.444], [0.725, 9.911, 23.404], [6.135, 9.767, 19.27], [0.472, 3.177, 19.739], [0.725, 3.291, 21.914], [4.225, 8.543, 21.926], [8.281, 6.03, 18.654], [5.977, 4.706, 21.432], [2.374, 5.946, 19.512], [7.79, 8.625, 19.689], [8.568, 2.336, 15.629], [4.224, 3.29, 21.916], [4.176, 8.189, 15.248], [4.266, 9.026, 19.774], [5.977, 9.956, 21.442], [0.724, 4.657, 23.388], [7.722, 9.91, 23.403], [7.727, 4.658, 23.389], [2.475, 4.705, 21.433], [7.728, 3.49, 19.876], [6.074, 3.559, 17.198], [2.429, 9.664, 19.123], [7.722, 1.853, 23.444], [2.24, 4.373, 18.207], [7.722, 7.098, 23.447], [3.458, -0.154, 17.207], [5.974, 5.953, 23.018], [2.498, 7.27, 16.152], [4.222, 1.851, 23.447], [0.725, 8.545, 21.929], [1.502, 2.366, 18.261], [7.006, 2.296, 18.541], [2.475, 2.176, 21.631], [9.475, 7.43, 21.637], [7.724, 8.544, 21.927], [9.473, 9.957, 21.447], [7.841, 7.506, 17.585], [5.974, 7.43, 21.636], [2.474, 9.957, 21.444], [9.474, 5.952, 23.019], [9.473, 0.709, 23.028], [2.474, 5.952, 23.018], [2.961, 1.196, 19.344], [9.464, 4.633, 19.372], [0.724, 1.853, 23.443], [9.587, 9.936, 19.304], [5.974, 0.706, 23.025], [0.443, 5.936, 19.388], [7.444, 4.31, 15.832], [9.423, 4.823, 15.643], [3.239, 2.308, 16.981], [0.695, 0.446, 18.566], [2.418, 7.708, 18.069], [0.276, 2.377, 16.654], [9.473, 2.178, 21.633], [4.228, 9.909, 23.4], [9.572, 7.128, 16.047], [4.225, 4.656, 23.389], [6.034, 8.552, 17.625], [0.731, 8.766, 19.852], [8.005, 0.717, 19.299], [4.173, 4.401, 17.543], [9.475, 4.705, 21.431], [5.972, 2.177, 21.632], [7.723, 3.292, 21.914], [2.475, 7.431, 21.636], [4.27, 3.166, 19.626], [5.216, 9.724, 16.06], [2.474, 0.708, 23.026], [5.332, 1.167, 19.164], [0.724, 7.097, 23.448], [8.831, 3.322, 17.694], [4.16, 1.842, 19.389], [6.345, 4.532, 14.322], [5.551, 6.442, 14.636], [6.95, 9.494, 14.935], [10.153, 8.218, 15.351], [9.501, 2.774, 16.582], [4.266, 5.793, 18.854], [0.953, 8.484, 15.376], [3.871, 5.675, 16.009], [9.175, 8.951, 14.618], [4.386, 0.917, 15.376], [6.652, 0.532, 17.093], [8.398, 0.213, 15.976], [10.25, 5.858, 15.83], [7.334, 7.468, 13.768], [7.801, 8.529, 14.35], [3.64, 1.093, 16.497], [1.089, 5.863, 15.815], [6.903, 6.242, 16.294]]}, "run_times": ["melt and quench of 2 cells with the learned potential PET-MAD, 64 runs (164 atoms): 1,990 to 3,538 s each on 4 vCPUs (AMD EPYC, Intel Xeon).", "r²SCAN relaxation, 128 runs (164 atoms): 103 to 1,039 s each on 16 vCPUs (AMD EPYC, Intel Xeon).", "HSE06 single point, 4 runs (164 atoms): 439 to 869 s each on 16 vCPUs (AMD EPYC, Intel Xeon)."]}